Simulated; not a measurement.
{"material": "amorphous SiO₂/largely crystalline HfO₂ with an oxide layer of 75% Tc and 25% B", "family": "dipole layers between amorphous silica and largely crystalline hafnia", "design": {"dopant": "B", "codopant": "Tc", "share": 75}, "added_cations_1e14_per_cm2": {"B": 1.81, "Tc": 5.44}, "method": "Learned potentials made this structure. NEP89 quenched the two films, and PET-MAD relaxed them, and then, with every mass set to 25 u, melted the middle of the stack at 5000 K, held it at 3200 K for 4.5 ps, cooled it to 1400 K in 9 ps and then to 100 K, and relaxed it. r²SCAN at 500 eV (PAW, Γ point, dipole correction) then relaxed it for up to 12 steps, towards 0.12 eV/Å. Atoms tagged 0 stayed where the potentials put them, and those tagged 2 moved as one body. The undoped stacks' and crystalline oxides' values were calculated beforehand in the DFT code, with the same PAW files. A threshold shift is the vacuum step of a blank, which is the same stack with a layer of HfO₂, less this stack's. In trials with Tc alone, no chain of bonds joined the silica to the hafnia in 8 of 11 cells. The shift of such a cell is that of two separate faces with the oxide between them, and not of a bonded gate stack.", "check_against_measurements": "This method missed its check: for six elements, differences between mean shifts were 0.32 V off, where 0.25 was allowed and predicting no change gives 0.44. That supports a large change's direction, and not its size. The other quantities are unchecked. No measured shift was compared for B. No measured shift was compared for Tc.", "limits": "There is no silicon channel, gate metal or fixed charge, and the layer was put at the interface by hand. The potentials have no explicit long-range electrostatics. PET-MAD's energies favour large dipoles more than r²SCAN's do, so it probably exaggerates differences between layers. The slab's free faces can set its gap. The melt's height is fixed by an assumed volume for each oxide, which the added thickness mostly repeats.", "note": "This is one small glass. Its step scatters from glass to glass by 0.6 to 1.2 V, depending on the layer, so only the mean of many is a prediction. A state's shares are as the DFT code divides it among the atoms, and another division would give other shares.", "zero_of_the_shifts": "The blank only adds HfO₂ to HfO₂, which should shift nothing, yet its vacuum step lies 0.26 ± 0.05 V from that of the stack with no layer, for an unknown cause. So the zero of these shifts is unsure by about that much, and those from the blank were mostly more negative than the measured ones.", "r2SCAN": {"vacuum_step_hafnia_less_silica_eV": -2.74, "slab_gap_eV": 0.784, "highest_filled_state_shares": {"Si": 0.05, "O": 0.95, "Hf": 0.0, "Tc": 0.0, "B": 0.0}, "lowest_empty_state_shares": {"Si": 0.0, "O": 0.47, "Hf": 0.01, "Tc": 0.51, "B": 0.01}, "threshold_shift_V": 1.26, "largest_force_left_eV_per_angstrom": 0.107, "dopants": {"B": {"effective_coordination_number": 2.87, "oxygen_bond_angstrom": 1.37, "share_of_its_oxygens_on_Si": 0.0, "share_of_its_oxygens_on_Hf": 0.67}, "Tc": {"effective_coordination_number": 3.83, "oxygen_bond_angstrom": 1.719, "share_of_its_oxygens_on_Si": 0.2, "share_of_its_oxygens_on_Hf": 0.16}}, "Si_O_Si_bridges": 46, "oxygens_on_one_Si": 5, "O_O_bonds": 0}, "structure_from_the_learned_potentials": {"cell_angstrom": [10.5, 10.5, 31.0], "elements": "Si O Si O O O O O O Si O O Si O O O Si O O O Si O O O Si O O O O O Si O Si Si Si Si Si Si O O O O O Si Si O O O Si O O Si O Si Si O O Si O Si O O O O Si O O O O O Si O O Hf O O O O O O O O Hf Hf O Hf O O Hf O O O O O O O O O Hf Hf Hf Hf Hf Hf Hf O Hf O O O O O Hf Hf Hf Hf O O O Hf O O O Hf O O O Hf O O O O O Hf Hf O O O O Hf O Hf O O Tc O O O O O O O O Tc O Tc Tc B O Tc O O O O O O O O O O O Tc O O O B", "tags": "00101001100001000111111100000101000011100011011011010110011001000110111021122122111211212121211222121211122111121121221122221122221212211212122111111111111111111111111111111111", "positions_angstrom": [[4.132, 8.754, 5.768], [2.688, 8.373, 5.066], [10.136, 1.626, 13.645], [7.721, 10.191, 6.129], [7.255, 6.527, 12.09], [3.812, 10.216, 6.376], [1.936, 1.716, 5.886], [3.602, 3.264, 9.653], [7.624, 8.983, 11.839], [5.612, 3.394, 6.48], [0.353, 2.418, 7.976], [10.269, 0.332, 6.482], [8.254, 7.881, 8.303], [9.497, 2.912, 10.142], [8.756, 3.938, 7.738], [3.432, 5.638, 8.186], [9.342, 2.672, 8.57], [1.066, 9.279, 10.913], [2.321, 7.334, 12.061], [4.855, 0.798, 9.955], [3.891, 7.281, 11.453], [5.824, 5.139, 10.076], [7.546, 1.483, 10.85], [1.216, 6.746, 9.793], [0.407, 1.832, 6.438], [3.043, 1.366, 8.156], [9.001, 9.326, 8.286], [4.945, 4.82, 6.056], [0.233, 7.231, 5.388], [8.675, 7.403, 14.473], [9.237, 6.753, 5.826], [3.633, 7.534, 9.837], [8.638, 3.799, 6.112], [2.546, 6.866, 8.811], [3.883, 5.871, 6.631], [1.753, 7.31, 5.913], [0.969, 7.652, 11.141], [5.948, 1.335, 11.061], [2.32, 1.11, 10.692], [9.83, 2.774, 5.611], [2.514, 5.866, 5.736], [5.71, 3.415, 8.084], [9.916, 7.406, 11.656], [1.628, 0.076, 11.701], [7.04, 8.724, 5.91], [5.534, 2.893, 11.02], [0.469, 0.779, 12.561], [8.46, 1.379, 8.092], [5.164, 3.759, 9.622], [9.073, 2.455, 12.787], [4.424, 7.41, 6.656], [8.287, 7.537, 11.379], [5.634, 8.903, 5.106], [6.294, 5.217, 11.733], [8.399, 2.811, 11.347], [9.16, 6.843, 7.449], [8.917, 5.226, 5.398], [3.446, 1.636, 9.666], [8.06, 7.374, 9.787], [3.354, 1.25, 6.587], [6.888, 8.104, 7.432], [6.415, 1.304, 18.387], [7.098, 3.296, 5.815], [4.581, 2.198, 6.076], [8.854, 0.055, 7.242], [5.826, 0.37, 12.371], [6.288, 8.845, 14.085], [1.863, 7.658, 7.533], [5.992, 4.422, 13.234], [4.673, 5.991, 11.975], [6.144, 9.281, 12.467], [8.114, 7.74, 5.163], [9.124, 1.55, 25.88], [6.759, 8.418, 20.462], [10.099, 0.245, 17.443], [6.314, 1.548, 25.93], [9.124, 5.053, 25.877], [0.1, 5.172, 21.948], [1.384, 3.299, 24.118], [3.88, 8.549, 25.881], [5.178, 9.833, 16.74], [6.874, 8.037, 18.45], [4.177, 6.77, 21.821], [10.419, 10.297, 25.506], [8.056, 5.04, 22.25], [4.229, 3.288, 21.772], [3.875, 1.555, 25.876], [7.716, 10.322, 20.371], [7.752, 1.55, 24.407], [5.284, 8.65, 21.955], [3.916, 6.798, 23.921], [1.946, 7.298, 17.19], [9.13, 8.551, 25.88], [0.303, 6.678, 19.826], [1.288, 2.221, 17.144], [3.872, 5.053, 25.881], [6.314, 5.048, 25.931], [3.909, 3.306, 23.921], [9.417, 3.366, 21.811], [5.169, 6.8, 25.506], [6.734, 5.098, 20.437], [2.503, 5.051, 24.405], [1.463, 1.63, 20.691], [9.379, 6.821, 21.846], [1.585, 8.462, 20.467], [6.635, 3.3, 24.117], [10.421, 6.8, 25.502], [0.005, 8.617, 21.657], [8.053, 8.576, 22.268], [2.788, 1.547, 22.289], [10.406, 0.391, 19.837], [9.161, 3.298, 23.923], [1.58, 4.927, 20.554], [6.87, 1.78, 20.432], [7.751, 5.05, 24.406], [4.039, 10.24, 21.812], [9.164, 10.298, 23.922], [1.065, 5.05, 25.928], [2.789, 5.009, 22.232], [9.238, 10.358, 21.75], [1.064, 1.549, 25.934], [6.321, 8.551, 25.932], [6.638, 10.299, 24.114], [5.164, 3.3, 25.504], [3.749, 5.208, 14.924], [5.283, 1.371, 21.676], [6.64, 6.801, 24.12], [5.172, 10.298, 25.505], [1.388, 10.3, 24.118], [3.914, 10.296, 23.924], [3.587, 8.27, 14.87], [9.164, 6.801, 23.92], [5.509, 6.774, 20.342], [2.507, 8.551, 24.407], [2.5, 1.55, 24.407], [8.026, 1.618, 22.211], [2.744, 8.52, 22.26], [1.39, 6.802, 24.112], [9.189, 2.849, 16.863], [10.415, 3.298, 25.507], [8.107, 3.368, 20.268], [7.756, 8.55, 24.408], [1.071, 8.548, 25.93], [6.816, 5.588, 18.424], [4.453, 3.926, 14.084], [7.67, 4.208, 11.464], [4.854, 8.542, 11.875], [6.741, 6.879, 16.399], [2.152, 10.482, 15.645], [8.075, 6.81, 20.417], [2.506, 10.296, 20.394], [9.576, 0.709, 14.897], [0.049, 1.494, 22.103], [5.046, 0.229, 18.149], [3.624, 1.111, 18.122], [2.317, 9.282, 14.461], [10.368, 1.785, 16.359], [0.022, 10.19, 18.624], [2.711, 10.097, 12.853], [0.714, 6.501, 17.993], [5.304, 5.021, 22.052], [2.802, 3.242, 20.337], [3.324, 3.27, 13.017], [9.863, 6.382, 17.015], [2.731, 6.774, 20.326], [0.504, 2.566, 14.702], [5.045, 9.779, 19.673], [0.32, 3.297, 20.311], [4.87, 2.722, 15.199], [0.589, 8.957, 18.702], [5.583, 3.373, 20.201], [7.416, 8.106, 15.294], [0.868, 8.436, 14.403], [1.383, 4.924, 18.291], [8.072, 9.3, 16.233], [6.819, 6.809, 17.9]]}, "structure_after_r2SCAN": {"cell_angstrom": [10.5, 10.5, 31.0], "elements": "Si O Si O O O O O O Si O O Si O O O Si O O O Si O O O Si O O O O O Si O Si Si Si Si Si Si O O O O O Si Si O O O Si O O Si O Si Si O O Si O Si O O O O Si O O O O O Si O O Hf O O O O O O O O Hf Hf O Hf O O Hf O O O O O O O O O Hf Hf Hf Hf Hf Hf Hf O Hf O O O O O Hf Hf Hf Hf O O O Hf O O O Hf O O O Hf O O O O O Hf Hf O O O O Hf O Hf O O Tc O O O O O O O O Tc O Tc Tc B O Tc O O O O O O O O O O O Tc O O O B", "tags": "00101001100001000111111100000101000011100011011011010110011001000110111021122122111211212121211222121211122111121121221122221122221212211212122111111111111111111111111111111111", "positions_angstrom": [[4.132, 8.754, 5.768], [2.688, 8.373, 5.066], [10.129, 1.716, 13.549], [7.721, 10.191, 6.129], [7.254, 6.61, 12.108], [3.812, 10.216, 6.376], [1.936, 1.716, 5.886], [3.595, 3.326, 9.624], [7.611, 9.056, 11.759], [5.612, 3.394, 6.48], [0.353, 2.418, 7.976], [10.269, 0.332, 6.482], [8.254, 7.881, 8.303], [9.525, 2.955, 10.134], [8.756, 3.938, 7.738], [3.432, 5.638, 8.186], [9.342, 2.672, 8.57], [1.086, 9.329, 10.899], [2.331, 7.391, 12.051], [4.894, 0.898, 9.903], [3.89, 7.323, 11.429], [5.796, 5.22, 10.052], [7.542, 1.594, 10.83], [1.222, 6.766, 9.802], [0.407, 1.832, 6.438], [3.043, 1.366, 8.156], [9.001, 9.326, 8.286], [4.945, 4.82, 6.056], [0.233, 7.231, 5.388], [8.737, 7.762, 14.306], [9.237, 6.753, 5.826], [3.636, 7.547, 9.819], [8.638, 3.799, 6.112], [2.546, 6.866, 8.811], [3.883, 5.871, 6.631], [1.753, 7.31, 5.913], [0.977, 7.698, 11.127], [5.948, 1.447, 11.023], [2.358, 1.173, 10.678], [9.83, 2.774, 5.611], [2.514, 5.866, 5.736], [5.71, 3.415, 8.084], [9.919, 7.479, 11.644], [1.64, 0.142, 11.652], [7.04, 8.724, 5.91], [5.505, 2.995, 11.03], [0.476, 0.888, 12.478], [8.46, 1.379, 8.092], [5.153, 3.832, 9.593], [9.059, 2.587, 12.761], [4.424, 7.41, 6.656], [8.292, 7.59, 11.359], [5.634, 8.903, 5.106], [6.287, 5.305, 11.706], [8.399, 2.921, 11.303], [9.16, 6.843, 7.449], [8.917, 5.226, 5.398], [3.466, 1.699, 9.633], [8.059, 7.366, 9.784], [3.354, 1.25, 6.587], [6.888, 8.104, 7.432], [6.503, 1.769, 18.16], [7.098, 3.296, 5.815], [4.581, 2.198, 6.076], [8.854, 0.055, 7.242], [5.819, 0.46, 12.311], [6.218, 8.999, 13.984], [1.863, 7.658, 7.533], [6.07, 4.498, 13.24], [4.691, 6.058, 11.994], [6.122, 9.373, 12.345], [8.114, 7.74, 5.163], [9.132, 1.981, 25.667], [6.755, 8.831, 20.202], [10.0, 0.369, 17.241], [6.324, 1.978, 25.717], [9.133, 5.483, 25.665], [0.088, 5.543, 21.805], [1.394, 3.73, 23.906], [3.889, 8.979, 25.668], [5.164, 10.349, 16.486], [6.796, 8.375, 18.218], [4.18, 7.19, 21.607], [10.428, 10.728, 25.294], [8.054, 5.475, 22.034], [4.203, 3.714, 21.545], [3.884, 1.986, 25.663], [7.736, 10.74, 20.148], [7.761, 1.98, 24.194], [5.275, 9.102, 21.688], [3.925, 7.229, 23.708], [1.791, 7.778, 16.869], [9.139, 8.982, 25.668], [0.285, 7.143, 19.848], [1.116, 2.358, 17.294], [3.881, 5.483, 25.669], [6.322, 5.479, 25.718], [3.918, 3.737, 23.708], [9.421, 3.773, 21.601], [5.178, 7.23, 25.294], [6.73, 5.501, 20.25], [2.512, 5.481, 24.192], [1.466, 2.052, 20.417], [9.382, 7.235, 21.614], [1.58, 8.89, 20.402], [6.644, 3.73, 23.904], [10.43, 7.23, 25.29], [0.011, 9.077, 21.592], [8.035, 8.987, 22.044], [2.77, 1.986, 22.051], [10.459, 0.671, 19.61], [9.17, 3.729, 23.71], [1.523, 5.374, 20.364], [6.87, 2.193, 20.227], [7.76, 5.48, 24.194], [4.053, 10.691, 21.595], [9.172, 10.728, 23.71], [1.074, 5.481, 25.715], [2.782, 5.45, 22.016], [9.229, 10.763, 21.552], [1.073, 1.979, 25.721], [6.33, 8.982, 25.72], [6.647, 10.729, 23.902], [5.173, 3.73, 25.292], [4.041, 5.251, 15.156], [5.283, 1.798, 21.484], [6.648, 7.231, 23.907], [5.18, 10.728, 25.292], [1.397, 10.73, 23.906], [3.923, 10.727, 23.711], [3.597, 8.429, 14.883], [9.173, 7.232, 23.708], [5.517, 7.187, 20.153], [2.516, 8.981, 24.194], [2.51, 1.981, 24.195], [8.019, 2.032, 22.01], [2.764, 8.955, 22.088], [1.4, 7.232, 23.9], [9.092, 2.958, 16.671], [10.424, 3.729, 25.294], [8.106, 3.766, 20.071], [7.765, 8.98, 24.195], [1.08, 8.979, 25.717], [6.783, 5.927, 18.259], [4.721, 3.958, 14.317], [7.671, 4.315, 11.395], [4.834, 8.617, 11.797], [6.778, 7.102, 16.215], [2.106, 10.648, 15.616], [8.076, 7.238, 20.183], [2.528, 10.7, 20.176], [9.599, 0.806, 14.797], [0.048, 1.894, 21.833], [5.092, 0.762, 17.88], [3.693, 1.672, 17.915], [2.318, 9.424, 14.454], [10.353, 1.97, 16.237], [-0.03, 10.442, 18.424], [2.711, 10.2, 12.84], [0.596, 7.174, 17.862], [5.289, 5.439, 21.851], [2.783, 3.688, 20.108], [3.52, 3.178, 13.426], [9.666, 7.103, 17.009], [2.738, 7.236, 20.127], [0.489, 2.691, 14.632], [5.082, 10.286, 19.386], [0.309, 3.718, 20.096], [5.355, 2.854, 15.447], [0.533, 9.178, 18.564], [5.577, 3.777, 20.011], [7.429, 8.362, 15.134], [0.884, 8.562, 14.331], [1.18, 5.56, 18.17], [7.944, 9.601, 16.094], [6.777, 7.132, 17.696]]}, "run_times": ["melt and quench of 2 cells with the learned potential PET-MAD, 64 runs (176 atoms): 3,810 to 7,221 s each on 4 vCPUs (AMD EPYC).", "r²SCAN relaxation, 127 runs (176 atoms): 197 to 989 s each on 16 vCPUs (AMD EPYC, Intel Xeon).", "HSE06 single point, 3 runs (176 atoms): 1,290 to 1,454 s each on 16 vCPUs (AMD EPYC, Intel Xeon)."]}